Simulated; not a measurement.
{"formula": "TaS2", "space_group": "R3m", "property": "Bader charges", "method": {"name": "r²SCAN+rVV10, with Bader's analysis of the density", "program": "our DFT code", "known_error": "In our tests on over 100 crystals, our DFT code's and VASP's mean charges of an element differed by 0.01 e in the median, and by about 0.3 e at most, in perchlorates, where our DFT code's match a calculation with all the electrons."}, "notes": ["A Bader charge is not an oxidation state: in a salt it's usually smaller, and in an alloy it also counts how the atoms share the space.", "Our own script averages the atoms' charges, and gives any maximum of the density on a bond between two like atoms of a non-metal or metalloid to those atoms.", "The values leave out spin–orbit coupling.", "The remaining notes are on the crystal's structure and ground state.", "The magnetic orders were compared without spin–orbit coupling, which is strong on Ta, and can change which is lowest.", "r²SCAN+rVV10 can choose the wrong magnetic order, or give one to a crystal that really has none."], "caution": "The crystal's structure or ground state is in some doubt; see the notes after the results.", "structure": {"cell": {"a": 3.323, "c": 18.478}, "sites": [["Ta", "3a", 0, 0, 0], ["S", "3a", 0, 0, 0.2491], ["S", "3a", 0, 0, 0.4178]], "relaxed_in": "r²SCAN+rVV10", "starting_structure": "a calculated one from the Materials Project"}, "values": {"mean_charges_e": {"Ta": 1.86, "S": -0.93}, "mean_basin_volumes_Å3": {"Ta": 12.6, "S": 23.2}}, "ground_state": {"method": "r²SCAN+rVV10", "program": "our DFT code", "energy_above_hull_meV_per_atom": 0, "magnetic_order": "antiferromagnetic"}, "notes_on_the_results": {"notes": ["The remaining notes are on the crystal's structure and ground state.", "In its magnetic order, a distortion shifts atoms by up to 0.01 Å, which is averaged out in the structure that is given.", "Calculated moments can open a gap as narrow as this crystal's in one that is really a metal, as r²SCAN's do in TaSe₂, though a real gap may also be wider."]}, "run_times": {"this_property": ["Our DFT code, r²SCAN+rVV10 single point with Bader charges (12 atoms, 1,200 k-points, spin-polarised): 96 s on 16 vCPUs (AMD EPYC)."]}}